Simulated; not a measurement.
{"formula": "PbTe", "space_group": "Fm-3m", "property": "sound speeds, the Debye temperature, and rough estimates of the thermal conductivity", "method": {"name": "Christoffel's equation for sound, starting from the crystal as relaxed in MS2", "program": "VASP 6.6.1", "run_in": "MS2", "by_quantity": ["Debye temperature, longitudinal speed of sound, transverse speed of sound: MS2, from the elastic constants"], "in_general": "The elastic constants, from strained cells in the ground state's own method, give the speeds and the Debye temperature. Cahill's model gives the conductivity of a glass, and Slack's formula a rough one for the crystal, with no scattering calculated and the anharmonicity guessed from Poisson's ratio. In our test on 51 measured crystals, with r²SCAN's elastic constants, Slack's was typically off by a factor of 2.6, either way. The ground state's own program gives the stresses. Our own scripts fit the elastic constants to them, and apply the published formulas."}, "structure": {"cell": {"a": 6.444}, "sites": [["Pb", "4a", 0, 0, 0], ["Te", "4b", 0.5, 0.5, 0.5]], "relaxed_in": "MS2", "starting_structure": "a measured one from the Crystallography Open Database"}, "values": {"longitudinal_sound_speed_of_a_polycrystal_in_km/s": 3.1, "shear_sound_speed_of_a_polycrystal_in_km/s": 1.81, "Debye_mean_of_the_sound_speeds_in_km/s": 1.89, "highest_sound_speed_in_any_direction_in_km/s": 3.88, "lowest_sound_speed_in_any_direction_in_km/s": 1.33, "acoustic_impedance_of_a_polycrystal_in_MRayl": 25.7, "Debye_temperature_from_the_elastic_constants_in_K": 175, "least_lattice_thermal_conductivity_at_300_K_by_Cahill's_model_in_W/(m_K)": 0.35, "lattice_thermal_conductivity_at_300_K_by_Slack's_formula_in_W/(m_K)": 9.2}, "notes_on_the_results": {"notes": ["Sound, from the elastic constants by VASP's MS2: in a polycrystal 3.10 km/s lengthwise and 1.81 in shear, from a bulk modulus of 43.4 GPa, a shear modulus of 27.2 GPa and a density of 8.31 g/cm³. Its acoustic impedance is 25.7 MRayl.", "The three waves' speeds in km/s are 3.88, 1.33 and 1.33 along a. Over all directions they range from 1.33 to 3.88.", "Debye temperature: 175 K, from a mean speed of 1.89 km/s, which is over the single crystal's directions and weights the slowest waves most.", "Cahill's model gives 0.35 W/(m K) at 300 K for the conductivity that its lattice would have as a glass, which is roughly the least that it could have.", "Slack's formula gives 9.2 W/(m K) at 300 K, for 2 atoms in the primitive cell and a Grüneisen parameter of 1.46, which is only guessed from Poisson's ratio, 0.24. No scattering of phonons was calculated."]}, "run_times": {"this_calculation": ["The learned potential PET-OMat, finite-difference Hessian to precondition DFT's relaxation, 2 runs (2 atoms): 1 s each on 4 vCPUs (AMD EPYC).", "VASP, MS2 relaxation in a fixed cell for the elastic constants, 2 runs (2 atoms, 7×7×7 k-mesh, 1 step): 32 to 36 s each on 4 vCPUs (Intel Xeon).", "Together these used 4.7 vCPU-minutes."]}}